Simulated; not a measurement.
{"formula": "LuCuZrS4", "space_group": "Imma", "property": "refractive index and optical absorption", "method": {"name": "r²SCAN by independent particles, moved to HSE06's gap, without excitons, local fields, phonons or spin–orbit coupling", "program": "dft"}, "notes": ["Optical spectrum by independent particles, in the DFT code with r²SCAN, without excitons, local fields, phonons or spin–orbit coupling. Every transition is moved up by 0.68 eV, which makes the least direct gap 0.76 eV, as in HSE06. That is also its band gap.", "The remaining notes are on the crystal's structure and ground state.", "r²SCAN puts Cu's and Ag's filled d levels too high, so such a compound's gap is typically 0.6 to 1.1 eV too narrow, and can close."], "caution": "Some of these results are doubtful; see the notes after them.", "values": {"refractive_index_at_589_nm": null, "onset_of_direct_absorption_at_1_per_μm_eV": null}, "structure": {"cell": {"a": 7.436, "b": 7.505, "c": 10.585}, "sites": [["Lu", "4a", 0, 0, 0], ["Cu", "4e", 0, 0.25, 0.6223], ["Zr", "4c", 0.25, 0.25, 0.25], ["S", "8h", 0, 0.0088, 0.2523], ["S", "8i", 0.2495, 0.25, 0.4919]], "relaxed_in": "r²SCAN", "starting_structure": "a guess, made by putting other elements into another crystal's structure, and relaxing or resizing it with learned potentials"}, "ground_state": {"method": "r²SCAN", "program": "dft", "energy_above_hull_meV_per_atom": 0, "magnetic_order": "none"}, "notes_on_the_results": {"notes": ["The unshifted direct gap is under 0.15 eV. The dipoles grow as one over that gap, and a shift doesn't shrink them, so the absorption near the edge can be far too high. So none of the figures in these notes is given as a value.", "The transition across r²SCAN's least direct gap, at Γ, is weak: its Kane energy 2|p|²/m is 0.09 eV, as a mean over polarisations (0.26 along a, 0.00 along b and 0.00 along c). The first one at that point whose mean Kane energy is 1 eV or more lies 1.74 eV higher.", "Averaged over polarisations, absorption reaches 1 per μm (10⁴ cm⁻¹) at 0.83 eV, which is 0.08 eV above the band gap of 0.76 eV, and 10 per μm at 2.32 eV. At 589 nm (2.10 eV) it is 8.9 per μm.", "Some polarisation reaches 1 per μm at 0.77 eV, and at 0.87 eV all of them do, a spread of 0.10 eV. By axis, it is first reached at 0.77 eV along a, 0.87 eV along b and 0.82 eV along c. In between, the strongest absorption falls back to 1.4 per μm, at 0.83 eV.", "Up to 8 eV, the mean ε₂, smoothed by 0.1 eV, has peaks of 10 at 3.1 eV and 6.5 at 5.7 eV.", "With the ions held, the mean permittivity is 9.19 in the static limit, for a long-wave index of 3.03 and a birefringence of 0.136. At 589 nm the mean refractive index is 3.28 (3.22 along a, 3.20 along b and 3.42 along c), with a birefringence of 0.226. That photon's energy lies above the direct gap, so the index there is the real part of a complex one, and can change fast with the wavelength. The mean index rises by 0.4776 from 656 to 486 nm, for an Abbe number of 4.8, which doesn't count, since the crystal absorbs at or near those wavelengths.", "Sunlight (AM1.5G) offers 57.1 mA/cm² above the band gap of 0.76 eV, of which a film 500 nm thick on a mirror, with no reflection at its front, absorbs 53.5. With only the radiative loss of a perfect absorber with that gap, the film's efficiency would be 23.5%.", "The shift exceeds the gap that it corrects, so the strength of the absorption near the edge is uncertain."], "on_the_method": {"known_error": "Our tests don't cover a spectrum that fails its checks."}}, "run_times": {"this_property": ["HSE06 single point, 2 runs (14 atoms, 4×4×4 k-mesh): 19 to 22 s each on 16 vCPUs (AMD EPYC).", "HSE06 single point with band energies (14 atoms, 4×4×4 k-mesh, bands at 4 k-points): 29 s on 16 vCPUs (AMD EPYC).", "r²SCAN single point with independent-particle optics (14 atoms, 192 k-points, 96-point k-mesh for the optics, 157 bands, k·p interpolation between the k-points): 2.1 min on 4 vCPUs (Intel Xeon).", "r²SCAN single point with independent-particle optics (14 atoms, 192 k-points, 1 k-point for the optics, 38 empty bands): 55 s on 4 vCPUs (AMD EPYC).", "Together these used 31 vCPU-minutes."]}}